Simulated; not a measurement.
{"formula": "Li6HO(PO4)", "space_group": "F-43m", "property": "refractive index and optical absorption", "method": {"name": "r²SCAN by independent particles, moved to HSE06's gap, without excitons, local fields, phonons or spin–orbit coupling", "program": "dft", "known_error": "In our tests on 54 crystals with direct gaps over 1.2 eV, it missed the refractive index measured below the gap by 3% on average, while Abbe numbers were about a quarter too high, and absorption near the edge was often only half the measured."}, "notes": ["Coordinates of k are in the reciprocal axes of the conventional cell.", "The remaining notes are on the crystal's structure and ground state.", "The gap in r²SCAN is typically 20 to 30% too narrow, by our tests."], "structure": {"cell": {"a": 8.152}, "sites": [["Li", "24f", 0.2339, 0, 0], ["H", "4c", 0.25, 0.25, 0.25], ["P", "4d", 0.75, 0.75, 0.75], ["O", "4a", 0, 0, 0], ["O", "16e", 0.6408, 0.6408, 0.6408]], "relaxed_in": "r²SCAN", "starting_structure": "a calculated one from the Open Quantum Materials Database"}, "values": {"refractive_index_at_long_wavelengths": 1.61, "electronic_permittivity": 2.59, "refractive_index_at_589_nm": 1.63, "abbe_number": 35, "onset_of_direct_absorption_at_1_per_μm_eV": 5.95, "onset_above_band_gap_eV": 0.17, "onset_of_direct_absorption_at_10_per_μm_eV": 5.95, "direct_absorption_at_589_nm_per_μm": 0, "efficiency_of_an_ideal_solar_cell_0.5_μm_thick_by_direct_absorption_percent": 0.0}, "ground_state": {"method": "r²SCAN", "program": "dft", "energy_above_hull_meV_per_atom": 74, "magnetic_order": "none"}, "notes_on_the_results": {"notes": ["Every transition is moved up by 0.62 eV, which makes the least direct gap 5.95 eV, as in HSE06. The band gap in HSE06 is 5.78 eV, and without phonons nothing is absorbed between the two.", "The transition across r²SCAN's least direct gap, at a point near k = (0.3, 0.3, 0.3), is allowed: its Kane energy 2|p|²/m is 2.06 eV, as a mean over polarisations.", "Up to 13 eV, the mean ε₂, smoothed by 0.1 eV, has 6 peaks, of which the lowest in energy and the most prominent are 2.9 at 6.1 eV, 6.4 at 7.2 eV, 1.5 at 8.9 eV and 2.7 at 11.8 eV.", "The onsets share the error of HSE06's gap. In our tests on crystals other than halides to which it gave 4 to 6 eV, HSE06 missed 14 measured band gaps by 0.4 eV on average, nearly always too narrow, and 28 edges of absorption by as much, either way."]}, "run_times": {"this_property": ["HSE06 single point with band energies (13 atoms, 4×4×4 k-mesh, bands at 2 k-points): 8 s on 16 vCPUs (Intel Xeon).", "r²SCAN single point with independent-particle optics (13 atoms, 5×5×5 k-mesh, 60 bands, k·p interpolation between the k-points): 15 s on 4 vCPUs (Intel Xeon).", "r²SCAN single point with independent-particle optics (13 atoms, 5×5×5 k-mesh, 1 k-point for the optics, 23 empty bands): 8 s on 4 vCPUs (Intel Xeon).", "Together these used 3.7 vCPU-minutes."]}}